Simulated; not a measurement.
{"formula": "Ca2Rh5Ga2Sn", "space_group": "P4/mbm", "property": "Bader charges", "method": {"name": "r²SCAN, with Bader's analysis of the density", "program": "our DFT code", "known_error": "In our tests on over 100 crystals, our DFT code's and VASP's mean charges of an element differed by 0.01 e in the median, and by about 0.3 e at most, in perchlorates, where our DFT code's match a calculation with all the electrons."}, "notes": ["Sites are numbered by element in the order of the structure's list, and are given only where an element's atoms differ by 0.05 e or more.", "A Bader charge is not an oxidation state: in a salt it's usually smaller, and in an alloy it also counts how the atoms share the space.", "Our own script averages the atoms' charges, and gives any maximum of the density on a bond between two like atoms of a non-metal or metalloid to those atoms.", "Electrons between the atoms, as in an electride, count as an atom's unless the density has a maximum there.", "The values leave out spin–orbit coupling."], "structure": {"cell": {"a": 10.184, "c": 3.285}, "sites": [["Ca", "4g", 0.1731, 0.6731, 0], ["Rh", "2c", 0, 0.5, 0.5], ["Rh", "8j", 0.0654, 0.2037, 0.5], ["Ga", "4g", 0.3736, 0.8736, 0], ["Sn", "2a", 0, 0, 0]], "relaxed_in": "r²SCAN", "starting_structure": "a calculated one from the Alexandria database"}, "values": {"mean_charges_e": {"Ca": 1.36, "Rh": -0.78, "Ga": 0.31, "Sn": 0.56}, "charges_of_unlike_sites_e": {"Rh1": -0.86, "Rh2": -0.76}, "mean_basin_volumes_Å3": {"Ca": 12.6, "Rh": 20.6, "Ga": 12.5, "Sn": 17.2}}, "ground_state": {"method": "r²SCAN", "program": "our DFT code", "energy_above_hull_meV_per_atom": 0, "magnetic_order": "none"}, "run_times": {"this_property": ["Our DFT code, r²SCAN single point with Bader charges (20 atoms, 256 k-points): 25 s on 16 vCPUs (AMD EPYC)."]}}